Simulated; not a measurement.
{"formula": "TiAl28", "space_group": "I-43m", "property": "electric field gradients and quadrupole couplings", "method": {"name": "r²SCAN", "program": "dft", "known_error": "In our tests on 74 crystals, 83 quadrupole couplings of various elements lay typically 10% from the measured ones, and within 25% four times in five, though small ones can be far off."}, "notes": ["The gradients are for atoms at rest. Vzz is the tensor's principal value of largest size. A coupling is the size of eQVzz/h, for the isotope's tabulated quadrupole moment Q (Stone, IAEA, INDC(NDS)-0833, 2021). A site's number counts its element's sites in the structure's order."], "caution": "Some of these results are doubtful; see the notes after them.", "values": {"sites": {"Ti": {"Vzz_1e21_V_per_m2": 0.0}, "Al1": {"Vzz_1e21_V_per_m2": -0.86, "asymmetry": 0.0, "Vzz_axis": "along ⟨111⟩ (towards a neighbouring Ti)", "isotope": "27Al", "quadrupole_coupling_size_MHz": 3.05, "highest_NQR_line_MHz": 0.914}, "Al2": {"Vzz_1e21_V_per_m2": -0.78, "asymmetry": 0.55, "Vzz_axis": "at 77° to its shortest bond (to Al)", "isotope": "27Al", "quadrupole_coupling_size_MHz": 2.78, "highest_NQR_line_MHz": 0.792}, "Al3": {"Vzz_1e21_V_per_m2": -0.9, "asymmetry": 0.95, "Vzz_axis": "at 15° to its shortest bond (to Al)", "isotope": "27Al", "quadrupole_coupling_size_MHz": 3.19, "highest_NQR_line_MHz": 0.851}}}, "structure": {"cell": {"a": 9.804}, "sites": [["Ti", "2a", 0, 0, 0], ["Al", "8c", 0.1718, 0.1718, 0.1718], ["Al", "24g", 0.0931, 0.0931, 0.7165], ["Al", "24g", 0.1389, 0.1389, 0.4514]], "relaxed_in": "r²SCAN", "starting_structure": "a calculated one from the Open Quantum Materials Database"}, "ground_state": {"method": "r²SCAN", "program": "dft", "energy_above_hull_meV_per_atom": 90, "magnetic_order": "none"}, "notes_on_the_results": {"notes": ["At Al1, a coarser mesh of k-points changes the gradient by 6%.", "At Al3, a coarser mesh of k-points changes the gradient by 9%.", "By Löwdin's projections, Al1's p orbital along the axis of Vzz holds 0.70 electrons, and the two across it 0.62 each on average; Al2's p orbital along the axis of Vzz holds 0.75 electrons, and the two across it 0.71 each on average; Al3's p orbital along the axis of Vzz holds 0.70 electrons, and the two across it 0.66 each on average. These counts move charge from anions to cations, so they compare only between sites with like neighbours, and to about 0.03 electron. In our tests an imbalance of under 0.2 electron followed the gradient poorly.", "Where the asymmetry is near 1, Vzz's sign and axis say little."]}, "run_times": {"this_property": ["r²SCAN single point with electric field gradients (29 atoms, 6×6×6 k-mesh): 4 s on 16 vCPUs (AMD EPYC).", "r²SCAN single point with electric field gradients (29 atoms, 5×5×5 k-mesh): 7 s on 4 vCPUs (AMD EPYC).", "r²SCAN single point (29 atoms, 6×6×6 k-mesh): 13 s on 16 vCPUs (Intel Xeon).", "Together these used 5.0 vCPU-minutes."]}}